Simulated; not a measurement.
{"formula": "ThVO4Br", "space_group": "C2/m", "property": "relaxed structure and formation energy", "method": {"name": "r²SCAN", "program": "our DFT code", "known_error": "On oxides and halides in our tests, it missed measured formation enthalpies by 0.07 eV per atom and volumes by 1% on average. Its competing phases and elements may have used any of our builds. Put on one zero, their energies agreed within 0.13 meV per atom in nine of ten, but about one magnetic run in fifty ended in another state."}, "notes": ["A learned potential took the relaxation's first steps, and DFT finished it. No distortion of lower symmetry was looked for, except any that an order of spins or orbitals brings, so the crystal may be unstable against one.", "The values with spin–orbit coupling rest on a further run, with no atom moved. All the others leave it out. In our tests on ThN and ThTe, the coupling raised the formation energy by 0.01 eV per atom in our DFT code, but by 0.06 and 0.03 in VASP.", "The hull is built from a list of measured and predicted phases of these elements, in the same method. Most of those were relaxed by a learned potential and then loosely by DFT, which in a few left the potential's cell as it was.", "In our tests the cohesive energies of 22 transition metals missed by 0.4 eV per atom on average, and a compound carries its elements' errors in proportion.", "In our tests the cohesive energies of Th to Cm missed by up to 1 eV per atom.", "A label such as O1 counts that element's sites, in the structure's order.", "Our list of phases has no other structure of this formula, so none was compared.", "Thorium has no stable isotope, so this crystal is radioactive.", "In our tests on thirteen oxides of pentavalent V, the gap in r²SCAN was from 13% narrower than the measured one to 30% wider, and more often wider."], "structure": {"cell": {"a": 10.499, "b": 7.199, "c": 6.871, "beta": 105.12}, "sites": [["Th", "4i", 0.2425, 0, 0.1358], ["V", "4i", 0.3642, 0, 0.7329], ["O", "4i", 0.2917, 0, 0.4833], ["O", "4i", 0.4709, 0, 0.2245], ["O", "8j", 0.1891, 0.3175, 0.1406], ["Br", "4i", 0.0187, 0, 0.7546]], "relaxed_in": "r²SCAN", "before_relaxation": {"source": "a calculated one from the Alexandria database", "space_group": "C2/m", "cell": {"a": 10.591, "b": 7.276, "c": 6.94, "beta": 105.47}, "sites": [["Th", "4i", 0.2416, 0, 0.133], ["V", "4i", 0.3636, 0, 0.7315], ["O", "4i", 0.2918, 0, 0.4784], ["O", "4i", 0.469, 0, 0.221], ["O", "8j", 0.192, 0.3166, 0.1426], ["Br", "4i", 0.0161, 0, 0.7558]]}}, "values": {"formation_energy_eV_per_atom": -3.029, "energy_above_hull_meV_per_atom": 0, "cohesive_energy_eV_per_atom": 6.36, "band_gap_eV": 2.09, "gap_is_direct": false, "least_direct_gap_eV": 2.15, "density_g_per_cm3": 5.66, "volume_Å3_per_atom": 17.9, "magnetic_order": "none", "formation_energy_with_spin_orbit_eV_per_atom": -3.029, "band_gap_with_spin_orbit_eV": 2.05, "least_direct_gap_with_spin_orbit_eV": 2.12, "dimensions_of_bonding": 3, "is_polar": false, "nearest_neighbours_Å": {"V–O": 1.68, "Th–O": 2.31, "Th–Br": 3.03}, "neighbours": {"Th": "6 O at 2.31 to 2.56 Å and 2 Br at 3.03 Å", "V": "4 O (2 at 1.68 and 2 at 1.75 Å) [VO₄ tetrahedron, angles 98 to 113°]", "O1": "1 V at 1.68 Å and 1 Th at 2.31 Å", "O2": "1 V at 1.68 Å and 1 Th at 2.32 Å", "O3": "1 V at 1.75 Å and 2 Th at 2.36 and 2.56 Å", "Br": "2 Th at 3.03 Å (110° apart)"}, "shortest_distances_of_other_pairs_Å": {"Th–V": 3.34}, "lowest_mixture_of_other_formulas": [{"formula": "ThV2O7", "space_group": "Pnma", "share_of_atoms": 0.714, "formation_energy_eV_per_atom": -3.035, "structure_is_from": "the Materials Project"}, {"formula": "ThOBr2", "space_group": "P2_1/m", "share_of_atoms": 0.286, "formation_energy_eV_per_atom": -2.857, "structure_is_from": "our own calculations"}], "energy_above_that_mixture_meV_per_atom": -45}, "notes_on_the_results": {"notes": ["Through its 6 O and 2 Br, Th shares edges with 3 Th and 1 V, and corners with 4 V. Through its 4 O, V shares an edge with 1 Th, and corners with 4 Th.", "The formation energy is relative to fcc Th, bcc V, O₂ molecules and solid Br₂.", "The relaxed crystal is itself among the listed phases, one from Alexandria.", "No moments survive from a start with parallel spins.", "The band gap is indirect, from Γ to the zone-boundary point k = (0, 0, 0.5). The least direct gap lies at a point near k = (0, 0.25, 0). Here k is in the reciprocal axes of the conventional cell."]}, "run_times": {"relaxation_and_ground_state": ["The learned potential PET-OMat, first guess at the structure, which DFT may not use (14 atoms): 9 s on 4 vCPUs (AMD EPYC).", "Our DFT code, r²SCAN single point, 2 runs (14 atoms): 10 s (24 k-points) and 22 s (48 k-points, spin-polarised) on 4 vCPUs (Intel Xeon).", "Our DFT code, r²SCAN single point (14 atoms, 180 k-points): 15 s on 16 vCPUs (Intel Xeon).", "Our DFT code, r²SCAN relaxation (14 atoms, 48 k-points, 7 steps): 11 s on 16 vCPUs (Intel Xeon).", "Our DFT code, r²SCAN single point with band energies (14 atoms, 48 k-points, bands at 61 k-points): 17 s on 16 vCPUs (Intel Xeon).", "Our DFT code, r²SCAN single point with band energies (14 atoms, 48 k-points, bands at 19 k-points): 24 s on 4 vCPUs (Intel Xeon).", "Our DFT code, r²SCAN+SOC single point with band energies (14 atoms, 24 k-points, bands at 11 k-points): 10 s on 16 vCPUs (Intel Xeon).", "Together these used 18 vCPU-minutes."]}}